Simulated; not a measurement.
{"formula": "Y", "space_group": "R-3m", "property": "orbital make-up of the electronic states", "method": {"name": "r²SCAN, with Löwdin's projections of the states", "program": "our DFT code", "known_error": "In our tests on 61 crystals, our DFT code and VASP agreed within 0.05 eV on a centre and 1 point on a share nine times in ten, but another choice of orbitals often changes a share by 10 to 60% of itself, and typically moves a centre by 0.1 eV, or by 0.3 for an early metal's d and 0.7 for a metal's p."}, "notes": ["Our DFT code projects the states on free atoms' orbitals, made orthogonal by Löwdin's method, and our own script averages over energy, so counts and shares are approximate.", "A shell's centre is the mean energy of the middle 80% of its filled states, over all its element's atoms, and its marks are the means around their 10% and 90% points. Its count includes its share of the bonds, so a formally empty shell has one too.", "Energies are from the Fermi level, and states are counted down to −17 eV. A shell may have gaps between its marks, so its centre is a mean and needn't be a level. Weight in a distant band can pull a mark far out, and the centre too.", "Densities of states are of both spins, and are converged to about 5%, except beside narrow peaks and in dips. Those at the Fermi level are averaged over about 0.1 eV, so beside a steep edge they take in its tail.", "The rest of the states lies in shells that aren't named, such as most elements' outer s, or in no orbital, as between the atoms. Most metals' empty p shells aren't projected on, so their neighbours' counts and shares take in part of that weight.", "The d shell of Y is wide enough to take in part of the neighbours' states, so its weight in the filled states and at the Fermi level can be too high.", "The remaining notes are on the crystal's structure and ground state.", "r²SCAN can give a metal moments that are too large, or that the real one lacks, and can choose the wrong order."], "structure": {"cell": {"a": 3.636, "c": 26.3}, "sites": [["Y", "3a", 0, 0, 0], ["Y", "6c", 0, 0, 0.2225]], "relaxed_in": "r²SCAN", "starting_structure": "a calculated one from the Alexandria database"}, "values": {"filled_shells": {"Y 4d": {"electrons_per_atom": 2.0, "centre_eV": -0.98, "lower_mark_eV": -2.0, "upper_mark_eV": -0.2}}, "states_at_the_fermi_level_per_eV_per_atom": 0.78, "mean_states_per_eV_per_atom_in_ranges_from_the_fermi_level": {"−1.5 to 0 eV": 1.19, "−0.3 to 0 eV": 1.04, "0 to 0.3 eV": 0.72, "0 to 1.5 eV": 1.52}, "shares_at_the_fermi_level_percent": {"Y 4d": 88, "the rest": 12}, "states_at_the_fermi_level_per_eV_per_atom_of_its_element": {"Y 4d": 0.68}}, "ground_state": {"method": "r²SCAN", "program": "our DFT code", "energy_above_hull_meV_per_atom": 4, "magnetic_order": "antiferromagnetic"}, "notes_on_the_results": {"notes": ["Within 1.5 eV of the Fermi level the density of states, per eV and atom and averaged over about 0.1 eV, is highest (2.18) at +1.15 eV. Within 1.5 eV of the Fermi level it is lowest (0.71) at +0.15 eV.", "The remaining notes are on the crystal's structure and ground state.", "r²SCAN puts another form of this element lower, and its energy above the hull is measured from that."]}, "run_times": {"this_property": ["Our DFT code, r²SCAN single point with density of states (3 atoms, 11×11×11 k-mesh, 21×21×21 k-mesh for the density of states, spin-polarised): 50 s on 16 vCPUs (AMD EPYC)."]}}